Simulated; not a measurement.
{"material": "amorphous Ti₂₈W₂₈Co₂₇N₁₇", "nominal_atomic_percent": {"Co": 27.0, "N": 17.0, "Ti": 28.0, "W": 28.0}, "how_its_cells_were_made": "The learned potential PET-OMat-S 1.0 cooled 6 melts of about 100 atoms (starting temperature 3600 to 3900 K) at 78 to 85 K/ps, with its pressure corrected to DFT's, to 45% of their starting temperature, and then to 300 K in a few ps. VASP, in r²SCAN at one k-point, with collinear spin from a ferromagnetic start, then relaxed each glass's atoms and volume at 0 K. Springs keep nitrogen atoms from pairing while a cell is hot, so a real melt might lose that nitrogen as gas. So fast a quench leaves more disorder than a real glass has, and the composition may really crystallise or unmix.", "cell": "Number 6 of 6. One cell's values scatter about the glass's.", "atoms_in_the_cell": {"Co": 27, "N": 17, "Ti": 28, "W": 28}, "structure": {"method": "A learned potential's quench, relaxed in r²SCAN by VASP.", "cubic_cell_side_angstrom": 10.905, "positions_angstrom": {"Co": [[9.9, 5.29, 9.16], [8.59, 5.94, 0.23], [6.02, 7.65, 4.43], [6.57, 10.19, 4.41], [9.43, 1.16, 0.41], [8.44, 1.78, 4.72], [6.42, 8.62, 2.13], [9.23, 4.58, 2.19], [0.43, 2.72, 10.3], [9.71, 9.16, 8.0], [9.47, 10.82, 3.8], [5.46, 5.32, 3.31], [4.04, 1.26, 10.84], [0.69, 4.85, 2.77], [2.52, 1.64, 6.31], [0.03, 4.88, 0.48], [8.39, 7.13, 8.94], [3.24, 9.88, 0.23], [0.94, 0.98, 8.32], [5.83, 0.28, 8.72], [7.38, 3.96, 3.93], [4.0, 6.31, 5.06], [6.27, 1.51, 3.49], [7.85, 10.77, 9.99], [4.16, 0.95, 4.59], [4.83, 3.47, 10.07], [10.17, 10.01, 10.17]], "N": [[6.81, 3.38, 10.12], [6.92, 6.74, 7.54], [2.04, 4.23, 7.77], [5.46, 8.14, 9.41], [0.7, 8.73, 7.21], [8.94, 3.6, 8.57], [8.54, 1.59, 6.83], [1.78, 9.24, 4.5], [0.83, 8.15, 2.07], [6.46, 3.8, 7.15], [3.38, 6.58, 8.26], [10.6, 3.78, 6.15], [10.47, 10.71, 5.48], [3.68, 9.08, 6.82], [1.06, 0.26, 1.92], [1.62, 7.51, 10.22], [0.6, 6.59, 5.61]], "Ti": [[1.96, 10.23, 6.48], [1.5, 4.64, 5.75], [3.86, 8.89, 4.7], [6.39, 5.41, 5.8], [7.18, 5.01, 8.76], [6.56, 1.95, 5.85], [5.03, 7.53, 7.43], [10.49, 6.88, 7.38], [0.16, 3.65, 8.06], [0.15, 2.23, 1.86], [7.13, 2.29, 8.48], [5.22, 10.36, 6.6], [8.67, 3.65, 6.57], [2.33, 7.4, 6.77], [3.93, 4.81, 7.47], [10.72, 1.62, 6.14], [1.58, 7.13, 3.92], [6.47, 1.59, 0.26], [1.24, 0.52, 10.75], [1.91, 6.65, 1.11], [3.63, 7.67, 9.97], [1.02, 0.21, 4.01], [4.87, 2.98, 2.31], [8.55, 10.53, 6.28], [1.79, 5.6, 9.28], [9.56, 1.22, 8.73], [10.72, 8.76, 5.31], [7.11, 8.96, 8.58]], "W": [[4.33, 7.47, 2.38], [4.43, 3.56, 4.99], [10.52, 7.29, 10.28], [5.6, 9.76, 10.8], [3.07, 5.06, 3.11], [1.22, 9.13, 9.09], [4.64, 2.13, 7.46], [2.68, 2.61, 8.99], [3.34, 10.77, 8.78], [8.36, 8.55, 0.44], [7.73, 10.72, 1.89], [10.12, 6.99, 2.13], [4.34, 5.41, 0.66], [6.8, 4.32, 1.07], [8.42, 8.63, 3.59], [2.36, 9.33, 2.41], [8.31, 2.28, 2.35], [2.84, 1.19, 2.06], [9.73, 6.09, 4.63], [6.29, 7.03, 0.04], [2.41, 3.62, 0.74], [8.07, 7.63, 6.14], [10.43, 9.81, 1.72], [7.46, 6.37, 2.62], [8.98, 3.41, 10.64], [2.12, 2.77, 3.93], [4.95, 10.6, 2.34], [10.18, 3.42, 4.12]]}}, "density": {"method": "The volume that VASP's r²SCAN gave after the learned potential's quench.", "known_error": "Against 31 measured amorphous metals it was 3% high on average, and its root-mean-square error in a change was 9%.", "g_per_cm3": 10.6}}